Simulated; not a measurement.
{"material": "amorphous Ge₃₇As₃₀S₃₃", "family": "infrared chalcogenide glasses", "design": {"base": "S", "second": "Ge", "second_percent": 37, "third": "As", "third_percent": 30, "fourth": null, "fourth_percent": 0}, "nominal_atomic_percent": {"As": 30.0, "Ge": 37.0, "S": 33.0}, "method": "One cell of this glass, which learned potentials quenched from the melt and DFT then relaxed. One cell's values scatter about the glass's. The melts were cooled under a load, which was chosen to bring six trial glasses near their measured densities. So fast a quench leaves more disorder than a real glass has, and the composition may really crystallise or unmix. VASP then calculated the cells in r²SCAN+rVV10 at one k-point, without spin. A cell counts as relaxed if no force is over 0.15 eV/Å. A learned potential proposes how the ions follow a strain or a field, and directions in which it slides are pinned. That can leave one cell's modulus a fifth too high. The moduli are Voigt's averages, an upper bound. Neighbours are counted within 0.4 Å of the sum of their covalent radii but not across four-membered rings, and their means are over the atoms. The mean bond length averages each kind of bond's median. The formation energy is from the elements' crystals and molecules, whose runs had their own cutoff and k-meshes, with no correction. The electrons' responses are plain r²SCAN's. The spectrum is of independent electrons on a finer mesh, with the empty bands raised by HSE06's shift. Tauc's line is fitted where α is 100,000 to 400,000 per cm. The index is at 1550 nm, from that spectrum alone. The index leaves out the defects' absorption, below the Tauc gap or under 0.25 eV in r²SCAN. A nearly gapless cell's index can be a fifth from the others'.", "check_against_measurements": {"summary": "Against measurements on chalcogenide films and glasses, this method's mean error, and its root-mean-square error in a change, were: density 3% low and 4% (32 cases, and 1 with no value); Young's modulus 14% low and 20% (32 cases); index 7% high and 11% (18 cases); dielectric constant κ 4% high and 24% (8 cases, and 2 with no value); Tauc gap 22% low and 29% (27 cases). Over amorphous materials of all sorts, they were 1% high and 2% for 50 bond lengths, and 1% high and 13% for 53 coordination numbers. Between like materials the Tauc gap did no better than predicting no change. There were too few cases to judge dielectric constant κ. No formation energy or thermal conductivity was compared.", "properties": {"density": {"bar": "met", "least_change_taken_as_resolved": "10%"}, "Young's modulus": {"bar": "missed, with an error in a change of 20%, against a bar of 13% and 44% for predicting no change", "least_change_taken_as_resolved": "22%"}, "refractive index": {"bar": "missed, with an error in a change of 11%, against a bar of 3.5% and 22% for predicting no change", "least_change_taken_as_resolved": "13%"}, "mean bond length": {"bar": "missed, with an error in a change of 2.7% among films, against a bar of 2% and 22% for predicting no change", "least_change_taken_as_resolved": "4%"}, "mean coordination number": {"bar": "missed, with an error in a change of 13% (15% among films), against a bar of 10% and 69% for predicting no change", "least_change_taken_as_resolved": "17%"}}, "failed": {"Tauc gap, between like materials": "an error in a change of 29%, against a bar of 9% and 24% for predicting no change"}}, "atoms_in_the_cell": {"As": 30, "Ge": 37, "S": 33}, "density_g_per_cm3": 4.073, "youngs_modulus_gpa": 38.334, "mean_coordination": 3.04, "mean_bond_length_angstrom": 2.391, "formation_energy_ev_per_atom": -0.068, "static_dielectric_constant": 18.764, "refractive_index": 3.538, "tauc_gap_ev": 0.898, "bulk_modulus_gpa": 25.626, "shear_modulus_gpa": 15.325, "electronic_dielectric_constant": 12.584, "hse06_gap_between_levels_at_gamma_ev": 0.773, "failures": [], "structure_from_the_learned_potential": {"cubic_cell_side_angstrom": 13.501, "positions_angstrom": {"As": [[1.907, 10.083, 5.163], [8.993, 3.333, 0.32], [3.412, 11.202, 3.489], [10.697, 7.478, 8.408], [2.636, 0.613, 2.221], [2.858, 2.963, 1.536], [1.6, 7.774, 2.581], [9.803, 4.848, 2.106], [1.783, 10.79, 1.633], [0.943, 7.627, 0.181], [6.324, 6.215, 13.14], [0.346, 5.708, 3.207], [0.821, 13.221, 0.833], [10.778, 3.528, 12.091], [10.314, 5.922, 12.112], [10.993, 9.536, 12.054], [8.491, 8.506, 2.436], [10.845, 6.686, 0.876], [13.069, 3.541, 13.039], [3.383, 3.554, 3.907], [7.713, 6.128, 2.679], [4.727, 8.007, 12.491], [5.155, 2.536, 0.684], [0.266, 9.728, 3.28], [12.83, 7.528, 7.169], [4.53, 9.109, 2.737], [7.875, 9.53, 0.236], [6.794, 1.071, 11.348], [4.544, 0.933, 12.362], [9.703, 10.917, 10.502]], "Ge": [[3.099, 5.823, 8.271], [13.301, 4.024, 8.275], [4.982, 4.242, 12.366], [11.71, 5.586, 5.948], [4.881, 2.69, 8.292], [0.665, 6.274, 8.8], [8.535, 11.671, 1.272], [11.28, 1.94, 8.378], [5.436, 9.876, 0.532], [9.895, 12.428, 4.464], [6.414, 7.943, 8.375], [12.678, 11.873, 7.92], [11.489, 7.587, 10.704], [9.19, 5.229, 6.878], [10.097, 1.328, 1.24], [9.942, 9.821, 8.333], [3.083, 6.346, 0.148], [2.427, 11.148, 9.183], [4.618, 11.91, 12.579], [5.045, 9.026, 10.159], [6.227, 13.214, 9.333], [1.448, 0.301, 11.877], [0.765, 12.199, 5.943], [7.94, 6.037, 11.296], [13.093, 5.668, 0.857], [5.101, 5.789, 5.427], [7.856, 12.6, 7.376], [6.054, 3.187, 10.412], [0.906, 0.858, 3.941], [11.35, 12.607, 9.939], [6.713, 7.617, 5.73], [10.658, 2.667, 4.775], [12.611, 1.676, 1.155], [5.917, 3.471, 6.128], [7.391, 11.724, 4.357], [6.681, 9.384, 3.924], [13.385, 10.331, 11.757]], "S": [[8.17, 3.143, 6.191], [7.894, 10.152, 7.504], [5.158, 2.21, 4.414], [6.06, 12.587, 5.913], [12.974, 2.515, 3.258], [12.982, 12.647, 4.119], [4.474, 5.433, 3.301], [5.132, 6.039, 9.196], [10.987, 4.14, 8.679], [12.692, 12.661, 11.778], [0.165, 10.276, 9.258], [2.496, 11.637, 11.673], [9.369, 1.13, 3.376], [11.102, 1.003, 6.387], [9.298, 13.239, 13.364], [7.991, 4.243, 9.974], [13.431, 1.914, 9.043], [0.106, 6.834, 10.888], [2.831, 3.586, 8.181], [4.259, 0.543, 8.531], [5.835, 11.281, 10.7], [11.209, 10.718, 6.703], [6.737, 12.529, 2.308], [3.174, 6.664, 6.212], [8.107, 7.848, 10.022], [1.793, 0.716, 5.983], [2.93, 8.951, 9.487], [10.009, 0.89, 9.855], [11.918, 6.6, 3.919], [8.561, 6.579, 4.84], [10.307, 11.23, 2.521], [13.372, 4.012, 6.039], [2.911, 4.892, 11.862]]}}, "structure_relaxed_by_dft": {"cubic_cell_side_angstrom": 13.468, "positions_angstrom": {"As": [[2.181, 10.144, 5.454], [8.984, 3.289, 0.117], [3.548, 11.441, 3.786], [10.714, 7.532, 8.358], [2.546, 0.569, 2.064], [2.896, 2.98, 1.549], [1.775, 7.439, 2.793], [9.79, 4.777, 1.925], [2.124, 10.579, 1.913], [1.057, 7.612, 0.372], [6.41, 6.137, 13.098], [0.218, 5.52, 3.22], [0.691, 13.353, 0.639], [10.784, 3.574, 11.891], [10.277, 5.979, 11.957], [11.024, 9.643, 12.011], [8.361, 8.377, 2.345], [10.77, 6.704, 0.765], [13.03, 3.593, 12.955], [3.431, 3.495, 3.931], [7.64, 5.954, 2.421], [4.717, 7.871, 12.671], [5.233, 2.554, 0.776], [0.63, 9.493, 3.549], [12.855, 7.573, 7.138], [4.287, 9.315, 2.716], [7.79, 9.517, 0.204], [6.82, 1.003, 11.356], [4.575, 0.986, 12.421], [9.679, 10.923, 10.452]], "Ge": [[3.1, 5.762, 8.282], [13.264, 4.062, 8.21], [5.01, 4.194, 12.336], [11.664, 5.644, 5.92], [4.842, 2.625, 8.29], [0.695, 6.303, 8.804], [8.528, 11.596, 1.302], [11.174, 1.997, 8.243], [5.374, 9.909, 0.568], [9.731, 12.38, 4.522], [6.137, 8.005, 8.316], [12.644, 11.96, 7.887], [11.52, 7.68, 10.647], [9.145, 5.208, 6.868], [10.061, 1.312, 1.146], [9.92, 9.851, 8.244], [3.1, 6.174, 0.317], [2.484, 10.987, 9.115], [4.525, 11.907, 12.545], [4.995, 8.948, 10.348], [6.204, 13.142, 9.329], [1.361, 0.674, 11.732], [0.817, 12.216, 5.955], [7.896, 6.087, 11.147], [13.019, 5.695, 0.854], [5.203, 5.741, 5.483], [7.783, 12.593, 7.286], [6.067, 3.111, 10.386], [0.872, 0.806, 3.836], [11.242, 12.675, 9.849], [6.957, 7.437, 5.774], [10.502, 2.709, 4.674], [12.544, 1.735, 1.07], [5.939, 3.386, 6.15], [7.258, 11.563, 4.324], [6.637, 9.157, 3.967], [13.429, 10.567, 11.749]], "S": [[8.181, 3.004, 6.361], [7.872, 10.187, 7.432], [5.206, 2.133, 4.41], [5.9, 12.414, 5.892], [12.899, 2.462, 3.202], [13.039, 12.474, 4.073], [4.6, 5.339, 3.35], [5.128, 5.968, 9.159], [10.929, 4.198, 8.612], [12.612, 12.854, 11.645], [0.155, 10.354, 9.254], [2.512, 12.01, 11.44], [9.282, 1.16, 3.281], [11.028, 1.025, 6.263], [9.325, 13.088, 13.304], [7.983, 4.197, 9.953], [13.312, 1.935, 8.972], [0.131, 6.838, 10.902], [2.784, 3.53, 8.312], [4.199, 0.491, 8.578], [5.794, 11.245, 10.736], [11.192, 10.78, 6.625], [6.725, 12.51, 2.287], [3.183, 6.524, 6.196], [7.979, 7.88, 9.852], [1.803, 0.784, 5.87], [2.778, 8.925, 10.056], [9.849, 0.954, 9.684], [11.832, 6.612, 3.864], [8.528, 6.224, 4.579], [10.243, 11.115, 2.638], [13.32, 4.05, 5.972], [2.926, 4.835, 11.884]]}}, "run_times": ["melt and quench on a learned NEP in LAMMPS, and an anneal on PET-MAD-S 1.6, 6 runs (100 atoms): 981 to 1,513 s each on 4 vCPUs (Intel Xeon).", "r²SCAN+rVV10 relaxation in VASP, 6 runs (100 atoms): 292 to 1,403 s each on 16 vCPUs (AMD EPYC, Intel Xeon).", "r²SCAN response to a field in VASP, 4 runs (100 atoms): 2,047 to 2,653 s each on 16 vCPUs (AMD EPYC).", "r²SCAN+rVV10 force constants in VASP, 4 runs (100 atoms): 372 to 777 s each on 16 vCPUs (AMD EPYC, Intel Xeon).", "r²SCAN+rVV10 elastic constants in VASP, 6 runs (100 atoms): 642 to 2,442 s each on 16 vCPUs (AMD EPYC).", "HSE06 levels in VASP, 4 runs (100 atoms): 143 to 201 s each on 16 vCPUs (AMD EPYC).", "r²SCAN optical spectrum in VASP, 4 runs (100 atoms): 435 to 1,002 s each on 16 vCPUs (AMD EPYC)."]}